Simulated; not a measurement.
{"formula": "MnTiSnO6", "space_group": "P4_2nm", "property": "orbital make-up of the electronic states", "method": {"name": "r²SCAN+U (U = 1.7 eV on Mn and 1.4 eV on Ti), with Löwdin's projections of the states", "program": "our DFT code", "known_error": "In our tests on eleven compounds of Cr to Ni, VASP's U, which acts on other orbitals than our DFT code's, gave the d states 1 to 9 points more of the valence edge, in one made the lowest empty state another band's, and moved the d states' centre up by up to 0.4 eV and the anion's p down by up to 0.6 in the five where those were compared, while another choice of orbitals often changes a share by 10 to 60% of itself."}, "notes": ["Our DFT code projects the states on free atoms' orbitals, made orthogonal by Löwdin's method, and our own script averages over energy, so counts and shares are approximate.", "A shell's centre is the mean energy of the middle 80% of its filled states, over all its element's atoms, and its marks are the means around their 10% and 90% points. Its count includes its share of the bonds, so a formally empty shell has one too.", "What a shell has below the lowest energy that is counted, as in the 2s bands of N, O and F, is left out, so its count can be short.", "Energies are from the valence-band top, and states are counted down to −12 eV, or −17 for Sn 5s. A shell may have gaps between its marks, so its centre is a mean and needn't be a level. Weight in a distant band can pull a mark far out, and the centre too.", "The U lowers the filled states of the shell that it acts on and raises the empty ones, so these figures depend on its size.", "The shares of the highest filled and the lowest empty state are means over any states that are degenerate with them. Those within 0.3 eV can differ, since a flatter band nearby can outweigh that state.", "The rest of the states lies in shells that aren't named, such as most elements' outer s, or in no orbital, as between the atoms. Most metals' empty p shells aren't projected on, so their neighbours' counts and shares take in part of that weight.", "These states are calculated without spin–orbit coupling, which would split Sn 5p.", "The remaining notes are on the crystal's structure and ground state.", "In our tests on oxides, the gap in r²SCAN with a U missed measured ones by 0.5 eV on average, and was about as often too wide as too narrow.", "r²SCAN+U can choose the wrong magnetic order, or give one to a crystal that really has none."], "values": {"filled_shells": {"Mn 3d": {"electrons_per_atom": 4.7, "centre_eV": -4.29, "lower_mark_eV": -6.0, "upper_mark_eV": -1.7}, "Ti 3d": {"electrons_per_atom": 1.8, "centre_eV": -3.64, "lower_mark_eV": -5.8, "upper_mark_eV": -1.7}, "Sn 5s": {"electrons_per_atom": 0.6, "centre_eV": -6.91, "lower_mark_eV": -7.5, "upper_mark_eV": -4.0}, "Sn 5p": {"electrons_per_atom": 0.8, "centre_eV": -4.51, "lower_mark_eV": -6.0, "upper_mark_eV": -2.2}, "O 2p": {"electrons_per_atom": 5.0, "centre_eV": -2.92, "lower_mark_eV": -5.6, "upper_mark_eV": -0.9}}, "shares_within_0.3_eV_of_the_valence_band_top_percent": {"O 2p": 98, "the rest": 1}, "shares_within_0.3_eV_of_the_conduction_band_bottom_percent": {"Mn 3d": 47, "O 2p": 26, "Ti 3d": 19, "Sn 5s": 1, "Sn 5p": 1, "the rest": 7}, "shares_of_the_highest_filled_state_percent": {"O 2p": 99}, "shares_of_the_lowest_empty_state_percent": {"Mn 3d": 48, "O 2p": 23, "Ti 3d": 21, "the rest": 7}}, "structure": {"cell": {"a": 4.589, "c": 9.057}, "sites": [["Mn", "2a", 0, 0, 0], ["Ti", "2a", 0, 0, 0.333], ["Sn", "2a", 0, 0, 0.6662], ["O", "4c", 0.1846, 0.1846, 0.1633], ["O", "4c", 0.1959, 0.1959, 0.8431], ["O", "4c", 0.2052, 0.2052, 0.4931]], "relaxed_in": "r²SCAN+U (U = 1.7 eV on Mn and 1.4 eV on Ti)", "starting_structure": "a calculated one from the Alexandria database"}, "ground_state": {"method": "r²SCAN+U", "program": "our DFT code", "energy_above_hull_meV_per_atom": 44, "magnetic_order": "antiferromagnetic"}, "run_times": {"this_property": ["Our DFT code, r²SCAN+U single point with density of states (36 atoms, 4×4×4 k-mesh, 9×9×9 k-mesh for the density of states, spin-polarised): 1.9 min on 16 vCPUs (AMD EPYC)."]}}